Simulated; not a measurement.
{"formula": "MnGaSe3", "space_group": "Cmc2_1", "property": "magnetic moments under pressure", "method": {"name": "r²SCAN+rVV10, from cells of slightly less and more volume with the shape and atoms relaxed, at 0 K", "program": "dft", "known_error": "In our tests of r²SCAN on three strongly magnetic metals, the net moment's fall with pressure was within 12% of the measured one in two of them, but three times too small in YFe₂, and in 29 crystals whose d ln m/d ln V was 1 or more, another meta-GGA found no magnetic order in half, and typically differed by a factor of two in the rest."}, "notes": ["Its molecules, chains or layers are only weakly bound to one another, so the modulus, and any slope per GPa, is rough.", "The remaining notes are on the crystal's structure and ground state.", "Without a U, r²SCAN+rVV10 can turn an insulating sulfide or selenide with moments into a metal, as r²SCAN did GaV₄S₈ in our tests, though most such metals had no gap in HSE06 either.", "r²SCAN+rVV10 can give a metal moments that are too large, or that the real one lacks, and can choose the wrong order."], "structure": {"cell": {"a": 3.783, "b": 19.388, "c": 6.225}, "sites": [["Mn", "4a", 0, 0.1688, 0], ["Ga", "4a", 0, 0.3809, 0.0689], ["Se", "4a", 0, 0.0625, 0.7319], ["Se", "4a", 0, 0.2724, 0.2723], ["Se", "4a", 0, 0.3931, 0.6911]], "relaxed_in": "r²SCAN+rVV10", "starting_structure": "a calculated one from the Alexandria database"}, "values": {"log_moment_slope_with_log_volume": 0.18, "hydrostatic_bulk_modulus_GPa": 31.9}, "ground_state": {"method": "r²SCAN+rVV10", "program": "dft", "energy_above_hull_meV_per_atom": 26, "magnetic_order": "ferromagnetic"}, "notes_on_the_results": {"notes": ["With 2% less and more volume (steps of 0.02 in ln V), and the shape and atoms relaxed, in the same magnetic order, the pressure changes by +0.71 and −0.57 GPa, which is a bulk modulus of 31.9 GPa. Each 1% of volume changes a by 0.13%, b by 0.73% and c by 0.15%.", "The integral of the spin density's size, which is 0.91 μB per atom, changes by −0.36% when squeezed and by +0.36% when stretched, so d ln m/d ln V is 0.18. The net moment doesn't change."]}, "run_times": {"this_property": ["r²SCAN+rVV10 relaxation in a fixed cell, 6 runs (10 atoms, 400 k-points, spin-polarised): from 42 s (5 steps) to 2.6 min (6 steps) on 16 vCPUs, summing to 7.9 min."]}}